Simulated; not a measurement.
{"step": "N• + H₂ → N–H + H", "site": "a dangling bond on N, backed by three Ga", "place": "1.0 Å into the Al₀.₂₅Ga₀.₇₅N from interface 2, the N face, (000-1), of Al₀.₂₅Ga₀.₇₅N under Al₂O₃", "stack": "Al₂O₃ on Al₀.₂₅Ga₀.₇₅N(0001)", "series": ["the step X• + H₂ → X–H + H (X is the site's own atom), at the dangling bonds in a stack of Al₂O₃ on Al₀.₂₅Ga₀.₇₅N(0001)", "X• + H₂ → X–H + H (X is the site's own atom), at the dangling bond that H166 leaves in a stack of Al₂O₃ on Al₀.₂₅Ga₀.₇₅N(0001), and in stacks of the same bonding, by the channel's share of Al"], "model": "The clean cell has 285 atoms and is 11.5 × 11.5 Å in the plane. It repeats 13 Å of Al₀.₂₅Ga₀.₇₅N and 11 Å of amorphous Al₂O₃, with no vacuum. The cell is a periodic stack of 13 Å of Al₀.₂₅Ga₀.₇₅N(0001), at GaN's r²SCAN lattice in the plane, and 11 Å of amorphous Al₂O₃, of about 3.2 g/cm³. The alloy's Al atoms lie at random, while its band edges are those of an ordered crystal. The channel's two faces have 12 N–Al, 10 Ga–O, 4 Al–O, 3 N–H and 1 Ga–H bonds. The film has just enough oxygen to close every shell. The learned potentials NEP89 and PET-MAD melted the film and cooled it over about 110 ps, with restraints that kept the faces' chosen bonds, the layers and a small dipole, and hindered its crystallising. It was chosen from several such quenches for a clean gap and a weak field in the channel, in r²SCAN, as Al₂O₃ on GaN(0001), whose elements were then changed. r²SCAN made and undid 24 defects in it, to let it settle, and relaxed its atoms and its period. A real interface has many local structures, and this is only one model. The disorder of so small a cell leaves a built-in field of about 0.6 V/nm in the film, in HSE06, which shifts its levels with depth. The Al₂O₃ has partly ordered, following the crystal, with its O in five planes, so it is no true glass, though its band edges are taken as the glass's.", "method": "Plane-wave PAW DFT in our DFT code, with waves that fade out about a cutoff of 510 eV and end at 561, the one k-point (¼, ¼, ¼) and 0.01 eV of Gaussian smearing. A model of springs sketched routes for this step, with its possible partners and the sides from which they meet. PET-MAD and another learned potential followed those, and proposed 3 routes. The meta-GGA r²SCAN took a single point at each one's top, and relaxed the ends of each, with all atoms free in a fixed lattice. It ran a climbing-image nudged elastic band of five inner images on 2 of them, and the one with about the lowest top is given, with a preference for the named bonds and for low ends. The screened hybrid HSE06 then relaxed that route's ends and band again. The values in the double range-separated hybrid HISS and the long-range corrected hybrid LC-ωPBE are single points on HSE06's structures. The values in r²SCAN+rVV10 and the GGA RPBE are single points on r²SCAN's structures. The periodic images of each stage's fitted dipole are removed by this study's own model of layered dielectrics. Every functional's start, top and end were solved with a search for lower electronic states. This is one step at one site of one model, and another mechanism can be lower. The energies have no vibrations, tunnelling or temperature.", "known_errors": "Against 10 measured activation energies of H₂'s reaction with dangling bonds and of the H's loss, with zero-point terms, HSE06 was 0.35 eV off on average (16% of their size). That missed our marks, but beat predicting no change between like cases. The others' mean misses were: HISS 0.36 eV (17%), r²SCAN 0.39 eV (18%). At the Si and Ge of a channel, its barriers counted from H₂ in the gas were on average 0.33 eV too low (21%), and its energies to free an H atom 0.48 eV too high (18%). Some of the measured barriers count from H₂ dissolved in the oxide, which could move that first error by 0.1 eV (6%) either way. Those are all in Si, SiGe, SiC or SiO₂, and no other material's, passivant's or step's energy was checked. In 162 cases drawn at random, a wider search from another seed found a top over 0.1 eV lower in r²SCAN for 11, by up to 1.05 eV (65% of its barrier). In 124 cases, VASP's r²SCAN barrier on the same structures differed by 0.01 eV on average (0.9%). A site alone was relaxed once from the clean stack's structure, with no search for lower forms. ", "notes": ["In HSE06 and r²SCAN the program warned that the band's barrier is doubtful.", "In HSE06 and r²SCAN no point of the path is higher than its start, which stands for the top.", "In r²SCAN the start reacted as it relaxed, so it was relaxed again with N1–H286 held apart, at about a learned potential's distance. It is no minimum, and energies that count from it depend on that distance."], "conventions": "The reaction energy is the end's less the start's. Each is this route's own local minimum, with the reactants or the products side by side, and their lowest form can lie well under it. Atoms keep their numbers in the clean stack, but for added ones and the site's own H, which follow those, and z runs across the layers. Each near atom is given in one periodic image, so a bond may cross the cell's edge. An IAO charge is an atom's charge in our DFT code's intrinsic atomic orbitals.", "bonds_in_HSE06": {"broken": ["H286–H287"], "formed": ["N1–H286"]}, "barrier_eV": {"HSE06": 0.0, "HISS": 0.0, "LC-ωPBE": 0.0, "r²SCAN": 0.0, "r²SCAN+rVV10": 0.0, "RPBE": 0.0}, "reverse_barrier_eV": {"HSE06": 0.57, "HISS": 0.5, "LC-ωPBE": 0.65, "r²SCAN": 0.51, "r²SCAN+rVV10": 0.53, "RPBE": 0.57}, "reaction_energy_eV": {"HSE06": -0.57, "HISS": -0.5, "LC-ωPBE": -0.65, "r²SCAN": -0.51, "r²SCAN+rVV10": -0.53, "RPBE": -0.57}, "eV over the neutral dangling bond alone and H₂ in the gas": {"start": {"HSE06": 0.58, "HISS": 0.52, "LC-ωPBE": 0.58, "r²SCAN": 0.51, "r²SCAN+rVV10": 0.38, "RPBE": 0.97}, "top": {"HSE06": 0.58, "HISS": 0.52, "LC-ωPBE": 0.58, "r²SCAN": 0.51, "r²SCAN+rVV10": 0.38, "RPBE": 0.97}, "end": {"HSE06": 0.01, "HISS": 0.02, "LC-ωPBE": -0.07, "r²SCAN": -0.01, "r²SCAN+rVV10": -0.14, "RPBE": 0.4}}, "eV over the neutral passivated site alone and a free H atom": {"start": {"HSE06": 0.87, "HISS": 0.82, "LC-ωPBE": 0.95, "r²SCAN": 0.61, "r²SCAN+rVV10": 0.53, "RPBE": 0.98}, "top": {"HSE06": 0.87, "HISS": 0.82, "LC-ωPBE": 0.95, "r²SCAN": 0.61, "r²SCAN+rVV10": 0.53, "RPBE": 0.98}, "end": {"HSE06": 0.29, "HISS": 0.32, "LC-ωPBE": 0.3, "r²SCAN": 0.09, "r²SCAN+rVV10": 0.01, "RPBE": 0.41}}, "reaction_energy_between_the_separated_parts_eV": {"HSE06": -0.29, "HISS": -0.3, "LC-ωPBE": -0.37, "r²SCAN": -0.1, "r²SCAN+rVV10": -0.15, "RPBE": -0.01}, "agreement_of_the_functionals": {"spread_of_the_barrier": "0.00 eV, where HSE06's barrier is 0.00 eV", "all_give_the_reaction_energy_one_sign": true}, "paths": {"HSE06": {"distance_along_it_angstrom": [0.0, 0.29, 0.78, 1.13, 1.59, 1.94, 2.33], "uncorrected_energy_eV": [0.0, 0.0, -0.17, -0.49, -0.53, -0.56, -0.57], "lengths_angstrom": {"N1–H286": [2.06, 1.81, 1.23, 1.03, 1.02, 1.02, 1.02], "H286–H287": [0.75, 0.76, 0.96, 1.44, 1.71, 2.0, 2.38]}}, "r²SCAN": {"distance_along_it_angstrom": [0.0, 0.39, 0.77, 1.21, 1.63, 2.11, 2.51], "uncorrected_energy_eV": [0.0, -0.01, -0.03, -0.42, -0.47, -0.5, -0.52], "lengths_angstrom": {"N1–H286": [2.26, 1.91, 1.57, 1.05, 1.03, 1.02, 1.02], "H286–H287": [0.75, 0.75, 0.79, 1.31, 1.62, 2.0, 2.38]}}}, "hydrogen's_vibrations_in_r²SCAN": {"moving_atoms_with_all_others_held": ["H286", "H287"], "harmonic_modes_per_cm": {"start": [201, 376, 495, 534, 631, 4296], "top": [201, 376, 495, 534, 631, 4296], "end": [381, 512, 666, 930, 937, 3311], "H₂ in the gas": [4437]}, "zero_point_energy_to_add_eV": {"barrier": {"H": 0.0, "D": 0.0}, "top_over_H₂_in_the_gas": {"H": 0.13, "D": 0.09}, "reverse_barrier": {"H": -0.013, "D": -0.009}, "reaction_energy": {"H": 0.013, "D": 0.009}}}, "electrons_in_HSE06": {"gap of Al₀.₂₅Ga₀.₇₅N, eV": 3.71, "start": {"iao_charges": {"H286": 0.02, "H287": 0.04, "N1": -0.59}, "hirshfeld_spins": {"N1": 0.73}, "localised orbitals over the valence edge of Al₀.₂₅Ga₀.₇₅N": [{"eV": 2.54, "spin": "down", "filling": 0.0, "largest_shares": {"N1": 0.63}}]}, "top": {"iao_charges": {"H286": 0.02, "H287": 0.04, "N1": -0.59}, "hirshfeld_spins": {"N1": 0.73}, "localised orbitals over the valence edge of Al₀.₂₅Ga₀.₇₅N": [{"eV": 2.54, "spin": "down", "filling": 0.0, "largest_shares": {"N1": 0.63}}]}, "end": {"iao_charges": {"H286": 0.3, "H287": 0.05, "N1": -0.81}, "hirshfeld_spins": {"H287": 0.49, "O254": 0.13}, "localised orbitals over the valence edge of Al₀.₂₅Ga₀.₇₅N": [{"eV": 3.23, "spin": "down", "filling": 0.0, "largest_shares": {"H287": 0.54, "O254": 0.11}}]}}, "ends_in_HSE06": {"start": [{"atom": "H286", "bonds_angstrom": {"H287": 0.749}}, {"atom": "H287", "bonds_angstrom": {"H286": 0.749}}, {"atom": "N1", "bonds_angstrom": {"Ga16": 1.937, "Ga17": 1.938, "Ga28": 1.951}, "bond_angles_degrees": [115.8, 117.7, 118.9]}], "end": [{"atom": "H286", "bonds_angstrom": {"N1": 1.019}}, {"atom": "H287", "bonds_angstrom": {}}, {"atom": "N1", "bonds_angstrom": {"H286": 1.019, "Ga16": 1.962, "Ga17": 1.964, "Ga28": 1.977}, "bond_angles_degrees": [106.2, 106.5, 106.6, 111.2, 112.4, 113.4]}]}, "near_atoms_in_HSE06_angstrom": {"start": {"H287": [0.0, 0.0, 0.0], "H286": [-0.38, 0.59, 0.27], "O254": [1.25, -1.36, -0.69], "N1": [-0.39, 0.32, 2.31], "O210": [-2.65, -0.4, -0.4], "O190": [0.15, 2.7, -0.47], "O277": [-1.32, 1.16, -2.19], "Al188": [2.8, -0.56, -0.13], "O193": [-0.59, -1.46, -2.47], "Al220": [0.52, -2.91, -0.05], "Al244": [-2.04, -0.52, -2.1], "Al248": [1.14, -1.03, -2.59], "Ga17": [1.47, 0.81, 2.59], "Ga16": [-0.83, -1.54, 2.67], "Al223": [1.83, 2.64, 0.08], "O243": [2.99, 1.27, -0.24], "Al192": [-0.13, 2.47, -2.33], "Ga28": [-1.78, 1.65, 2.62], "O221": [3.01, -0.4, -2.2], "Al226": [-1.31, 3.56, 0.06], "O263": [1.13, 0.39, -3.68], "O172": [1.7, 2.66, -2.46], "Al173": [2.85, 1.3, -2.87], "N32": [1.42, 0.8, 4.57], "N31": [-0.84, -1.49, 4.62], "N43": [-1.72, 1.6, 4.58], "Ga46": [-0.38, 0.32, 5.19]}, "top, those over 0.1 Å from the start": {}, "end, those over 0.1 Å from the start": {"H287": [0.63, 0.53, -1.09], "H286": [-0.4, 0.28, 1.04], "N1": [-0.38, 0.3, 2.06]}}, "other_routes_in_r²SCAN": ["Its top lies 0.00 eV over the given one's."], "run_times": ["r²SCAN relaxation in our DFT code (285 atoms): 55 s on 16 vCPUs (AMD EPYC).", "r²SCAN single point with a search for lower states in our DFT code, 4 runs (284 to 286 atoms): 111 to 300 s each on 16 vCPUs (AMD EPYC, Intel Xeon).", "sketches of the reaction's routes from a model of springs: 5 s on 2 vCPUs (AMD EPYC).", "searches for saddles and their ends with a learned potential, and not DFT (286 atoms): 21 s on one shared H100.", "r²SCAN single point in our DFT code, 3 runs (286 atoms): 69 to 117 s each on 16 vCPUs (AMD EPYC).", "r²SCAN relaxation of a reaction's end in our DFT code, 9 runs (284 to 286 atoms): 166 to 748 s each on 16 vCPUs (AMD EPYC, Intel Xeon).", "search of the reaction's routes with the learned potential PET-MAD (286 atoms): 1,614 s on 16 vCPUs (AMD EPYC).", "r²SCAN elastic band in our DFT code, 2 runs (286 atoms): 965 to 1,564 s each on 32 vCPUs (AMD EPYC, Intel Xeon).", "HSE06 relaxation in our DFT code (285 atoms): 322 s on 16 vCPUs (AMD EPYC).", "HSE06 single point with a search for lower states in our DFT code, 4 runs (284 to 286 atoms): 36 to 38 s each on one H200.", "HSE06 relaxation of a reaction's end in our DFT code, 3 runs (284 to 286 atoms): 19 to 28 s each on one H200.", "HSE06 elastic band in our DFT code (286 atoms): 146 s on one H200.", "HISS single point with a search for lower states in our DFT code, 4 runs (284 to 286 atoms): 50 to 72 s each on one H200.", "RPBE single point with a search for lower states in our DFT code, 4 runs (284 to 286 atoms): 128 to 138 s each on 16 vCPUs (AMD EPYC).", "r²SCAN+rVV10 single point with a search for lower states in our DFT code, 4 runs (284 to 286 atoms): 176 to 427 s each on 16 vCPUs (AMD EPYC, Intel Xeon).", "LC-ωPBE single point with a search for lower states in our DFT code, 4 runs (284 to 286 atoms): 64 to 100 s each on one H200.", "r²SCAN displacements of hydrogen in our DFT code, 2 runs (286 atoms): 796 to 1,423 s each on 16 vCPUs (Intel Xeon)."]}